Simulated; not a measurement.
{"formula": "Tl2Sn2Se3", "space_group": "C2/m", "property": "band gap", "method": {"name": "HSE06, without phonons or spin–orbit coupling, but for the values that name the coupling", "program": "dft", "known_error": "In our tests on 27 semiconductors to which it gave under 1 eV, HSE06 missed the measured gap by 0.2 eV on average."}, "notes": ["The change that spin–orbit coupling makes to the gap is from HSE06 made self-consistent with it.", "The gap with the coupling is the one to compare with measurement.", "In our tests on 16 gaps under 4 eV, HSE06 with the coupling was 0.2 eV narrower than measured on average, and it can be 1 eV narrower in an ionic crystal.", "Coordinates of k are in the reciprocal axes of the conventional cell."], "caution": "Some of these results are doubtful; see the notes after them.", "structure": {"cell": {"a": 14.085, "b": 4.236, "c": 6.827, "beta": 94.75}, "sites": [["Tl", "4i", 0.109, 0, 0.4093], ["Sn", "4i", 0.3708, 0, 0.1339], ["Se", "2a", 0, 0, 0], ["Se", "4i", 0.2729, 0, 0.7781]], "relaxed_in": "r²SCAN+rVV10", "starting_structure": "a calculated one from the Alexandria database"}, "values": {"band_gap_eV": 0.16, "gap_type": "indirect", "valence_top_at": "zone-boundary point k = (1, 0, 0)", "conduction_bottom_at": "zone-boundary point k = (0.5, 0.5, −0.5)", "least_direct_gap_eV": 0.62, "least_direct_gap_at": "zone-boundary point k = (1, 0, 0)", "band_gap_with_spin_orbit_eV": 0.08, "least_direct_gap_with_spin_orbit_eV": 0.51}, "ground_state": {"method": "r²SCAN+rVV10", "program": "dft", "energy_above_hull_meV_per_atom": 16, "band_gap_eV": 0.0, "band_gap_with_spin_orbit_eV": 0.0, "magnetic_order": "none"}, "notes_on_the_results": {"notes": ["In so narrow a gap the coupling may have inverted the bands, which this calculation doesn't check.", "The remaining notes are on the crystal's structure and ground state.", "The ground state's bands, in r²SCAN+rVV10, touch or overlap only slightly, and that functional can close a real gap."]}, "run_times": {"this_property": ["HSE06 single point with band energies, 4 runs (7 atoms): from 11 s (50 k-points, bands at 7 k-points) to 22 s (80 k-points, bands at 7 k-points) on 16 vCPUs, summing to 66 s.", "HSE06+SOC single point with band energies, 2 runs (7 atoms, 50 k-points): 1.7 min (bands at 5 k-points) and 4.1 min (bands at 2 k-points) on 16 vCPUs.", "Together these used 1.8 vCPU-hours."]}}